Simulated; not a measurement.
{"formula": "Cu2CdSnSe4", "space_group": "I-42m", "property": "point defect", "of": {"defect": "Mn on Sn's site"}, "method": {"name": "HSE06 supercell at one k-point, with the atoms held where r²SCAN left them after a search in PBEsol, and corrected for its size", "program": "VASP 6.6.1, with our DFT code for the band gap and the permittivities, and pydefect 0.10.1 for the correction", "known_error": "Twelve levels of V to Ni in five semiconductors, none an oxide or halide, lay 0.2 eV too near the valence band on average and up to 0.75; those tests had no host whose gap r²SCAN closes."}, "notes": ["Charges from +3 to −3 were calculated, in a supercell of 48 atoms whose images lie 10.9 Å apart. There, at one mean-value k-point, away from Γ, VASP relaxed 37 defect structures with PBEsol, and then, with r²SCAN, the best at each charge that the defect held. A relaxation stops, often at its first step in the second functional, once it is predicted to gain under 4 meV more in the first or 8 meV in the second, and that gain is counted. One that runs out of steps may have up to 50 meV left. The size correction (after Kumagai and Oba) uses a static permittivity of 17.0 to 19.5 by axis, from our DFT code's perturbation theory with r²SCAN. That functional gives this crystal next to no gap, so the permittivity is a rough one, from a coarse k-mesh that avoids the points of high symmetry.", "Where Mn has a partly filled d or f shell, its levels are less sure, since its structures and spins are r²SCAN's, and a hybrid too can misplace such a shell.", "Only the nearest neighbours are listed, so longer bonds may be left out.", "The values leave out spin–orbit coupling.", "The remaining notes are on the crystal's structure and ground state.", "r²SCAN puts Cu's and Ag's filled d levels too high, so such a compound's gap is typically 0.6 to 1.1 eV too narrow, and can close."], "caution": "Some of these results are doubtful; see the notes after them.", "structure": {"cell": {"a": 5.853, "c": 11.467}, "sites": [["Cu", "4d", 0, 0.5, 0.25], ["Cd", "2a", 0, 0, 0], ["Sn", "2b", 0, 0, 0.5], ["Se", "8i", 0.2441, 0.2441, 0.3595]], "relaxed_in": "r²SCAN", "starting_structure": "a measured one from the Crystallography Open Database"}, "values": {"host_band_gap_eV": 0.61}, "ground_state": {"method": "r²SCAN", "program": "our DFT code", "energy_above_hull_meV_per_atom": 7, "magnetic_order": "none"}, "notes_on_the_results": {"notes": ["VASP then ran HSE06 on four of the defect's structures and on the perfect cell, with the atoms held. Those are the states that were stable in r²SCAN or might become so, and the hybrid hasn't tested any other charge. The valence-band top is the perfect cell's highest level, moved by r²SCAN's step from its k-point to the true top, and the gap of 0.6 eV is HSE06's by our DFT code.", "A carrier is widely spread in the hybrid. In so small a cell its exchange with itself and the size correction then make its level too deep, so that isn't settled.", "As the Fermi level rises through the gap, the defect's charge seems to go from 0 to −1. (0/−1) isn't settled, and came out 0.28 eV above the valence-band top and 0.33 eV below the conduction-band bottom. No positive state was found to be stable in the gap (though the crossing (+1/0) lies only 0.14 eV inside the valence band).", "Counting from the valence-band top, the study from r²SCAN's energies, in the same gap, has (0/−1) at 0.09 eV; (−1/−2) at 0.41 eV. Not all of that study's levels are settled.", "At a charge of 0, with three unpaired electrons and 74% of the atoms' spin on one Mn, it has 4 Se at 2.48 Å, where Sn had 4 Se at 2.58 Å. At a charge of −1, with four unpaired electrons and 86% of the atoms' spin on one Mn, it has 4 Se at 2.50 Å, where Sn had 4 Se at 2.58 Å.", "At a charge of 0 and −1 a carrier has a wide orbital, which in so small a cell gains up to 0.11 eV too much by exchange with itself, so it may be bound that much less.", "In r²SCAN the crystal's bands meet or nearly do, so its step to the valence-band top is rough."]}, "run_times": {"this_property": ["Our DFT code, r²SCAN single point (8 atoms, 75 k-points): 9 s on 4 vCPUs (AMD EPYC).", "Our DFT code, HSE06 single point with band energies, 2 runs (8 atoms, 75 k-points): 44 s (bands at 2 k-points) and 60 s (bands at 3 k-points) on 16 vCPUs (AMD EPYC).", "Our DFT code, HSE06 single point (8 atoms, 75 k-points): 31 s on 16 vCPUs (AMD EPYC).", "Our DFT code, r²SCAN single point with band energies (8 atoms, 5×5×5 k-mesh, bands at 4 k-points): 32 s on 4 vCPUs (Intel Xeon).", "Our DFT code, r²SCAN DFPT permittivity and Born charges with their ground state (8 atoms, 75 k-points): 49 min on 4 vCPUs (Intel Xeon).", "Our DFT code, r²SCAN DFPT Γ-point phonons with their ground state (8 atoms, 75 k-points): 12 min on 16 vCPUs (AMD EPYC).", "pydefect, finite-size charge corrections, 40 runs: 1 to 3 s each on 4 vCPUs, summing to 81 s.", "Its runs, timed or not, include those on the perfect crystal, and the semilocal search for the defect's structures."]}}